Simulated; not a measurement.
{"formula": "Sc2Te3", "space_group": "P2_1/m", "property": "Seebeck coefficient against doping and temperature", "of": {"carriers": "electrons"}, "method": {"name": "Boltzmann equation at a constant relaxation time, on HSE06's bands with spin–orbit coupling, as our own script fitted them to its levels and r²SCAN's", "program": "The DFT code and BoltzTraP2 26.3.1", "known_error": "In our tests on 16 doped crystals with gaps under 1 eV in r²SCAN, it missed 66 measured coefficients by 20 μV/K in the median, and nine in ten by under 70. Our checks add no k-points between the lines that a note describes, so a value can occasionally be off by several times what they show, above all where many bands cross near an edge, as in a supercell."}, "notes": ["The undoped values hang on the gap, and the coefficient above all on the assumption that electrons and holes have the same relaxation time. At 300 K they hold only for a perfect crystal, since a real one's defects can outnumber so few carriers.", "Each mass is that of one parabolic band with as many electrons and the same conductivity or Seebeck coefficient. Those are of the electrons alone, and count the undoped crystal's own among them.", "While one sign of carrier conducts, the coefficient depends on how the relaxation time changes with energy, and not on its length. The second set of values has scattering in proportion to the density of states, which in doped crystals missed measurements by more, nearly always falling short, and sometimes had the wrong sign.", "The highest power factor is sought among the dopings of 10¹⁷ to 10²¹ per cm³ that give the coefficient the carriers' own sign, and leave the Fermi level within 0.5 eV of the gap.", "Doping only moves the Fermi level in the static crystal's bands, which is crude at 10²¹ per cm³. Phonon drag and polarons are left out, and whether the crystal can be so doped or so heated isn't calculated.", "The remaining notes are on the crystal's structure and ground state.", "The ground state's two gaps alone don't show whether spin–orbit coupling has inverted the bands.", "With spin–orbit coupling a gap in r²SCAN+rVV10 is usually too narrow, unless the bands are inverted, so it needn't be nearer the real one than the gap without."], "caution": "Some of these results are doubtful; see the notes after them.", "structure": {"cell": {"a": 7.201, "b": 4.113, "c": 10.368, "beta": 102.78}, "sites": [["Sc", "2e", 0.1324, 0.25, 0.1464], ["Sc", "2e", 0.2701, 0.25, 0.5102], ["Te", "2e", 0.5217, 0.25, 0.3256], ["Te", "2e", 0.748, 0.25, 0.0043], ["Te", "2e", 0.9657, 0.25, 0.6608]], "relaxed_in": "r²SCAN+rVV10", "starting_structure": "a calculated one from the Alexandria database"}, "values": {"net_doping_per_cm3": [1e+18, 1e+19, 1e+20, 1e+21], "seebeck_coefficient_microvolt_per_K": {"300 K": [-562, -366, -190, -54], "600 K": [-518, -464, -272, -95], "900 K": [25, -346, -311, -124]}, "seebeck_coefficient_with_scattering_by_density_of_states_microvolt_per_K": {"300 K": [-479, -283, -113, -43], "600 K": [null, -387, -212, -76], "900 K": [306, 50, -255, -101]}, "seebeck_coefficient_by_axis_microvolt_per_K": {"best conducting": {"300 K": [-550, -354, -176, -59], "600 K": [-551, -454, -290, -102], "900 K": [-99, -408, -324, -130]}, "second": {"300 K": [-588, -392, -216, -52], "600 K": [-575, -484, -262, -92], "900 K": [-47, -380, -304, -120]}, "third": {"300 K": [-522, -326, -142, 5], "600 K": [-66, -388, -202, -17], "900 K": [371, 149, -221, -46]}}, "conductivity_over_relaxation_time_1e18_per_ohm_m_s": {"300 K": [0.046, 0.46, 4.5, 38], "600 K": [0.049, 0.41, 4.1, 36], "900 K": [0.35, 0.48, 3.7, 33]}, "conductivity_over_relaxation_time_by_axis_1e18_per_ohm_m_s": {"best conducting": {"300 K": [0.072, 0.72, 6.7, 61], "600 K": [0.067, 0.58, 5.9, 58], "900 K": [0.42, 0.7, 5.7, 54]}, "second": {"300 K": [0.053, 0.53, 5.6, 49], "600 K": [0.067, 0.58, 5.6, 46], "900 K": [0.39, 0.62, 5.0, 42]}, "third": {"300 K": [0.013, 0.13, 1.1, 3.1], "600 K": [0.013, 0.075, 0.67, 2.7], "900 K": [0.23, 0.13, 0.46, 2.3]}}, "undoped_seebeck_coefficient_microvolt_per_K": {"300 K": 254, "600 K": 124, "900 K": 87}, "undoped_seebeck_coefficient_with_scattering_by_density_of_states_microvolt_per_K": {"300 K": 842, "600 K": 450, "900 K": 315}, "undoped_seebeck_coefficient_by_axis_microvolt_per_K": {"best conducting": {"300 K": null, "600 K": -2, "900 K": -32}, "second": {"300 K": null, "600 K": 27, "900 K": 26}, "third": {"300 K": 697, "600 K": 470, "900 K": 370}}, "undoped_conductivity_over_relaxation_time_1e18_per_ohm_m_s": {"300 K": 4.1e-05, "600 K": 0.031, "900 K": 0.36}, "undoped_conductivity_over_relaxation_time_by_axis_1e18_per_ohm_m_s": {"best conducting": {"300 K": 4.7e-05, "600 K": 0.035, "900 K": 0.42}, "second": {"300 K": 4.7e-05, "600 K": 0.035, "900 K": 0.4}, "third": {"300 K": 2.9e-05, "600 K": 0.023, "900 K": 0.26}}, "undoped_carriers_of_each_sign_per_cm3": {"300 K": 320000000000000.0, "600 K": 2.6e+17, "900 K": 3.3e+18}, "fermi_level_above_the_conduction_band_bottom_eV": {"300 K": [-0.1, -0.04, 0.04, 0.18], "600 K": [-0.26, -0.14, -0.02, 0.17], "900 K": [-0.34, -0.26, -0.08, 0.15]}, "conductivity_mass_in_electron_masses": {"300 K": [0.61, 0.61, 0.63, 0.75], "600 K": [0.68, 0.68, 0.69, 0.79], "900 K": [0.75, 0.75, 0.76, 0.86]}, "seebeck_mass_in_electron_masses": {"300 K": [1.7, 1.7, 1.9, 1.8], "600 K": [1.9, 1.9, 1.9, 1.7], "900 K": [1.8, 1.8, 1.7, 1.6]}, "highest_power_factor_over_relaxation_time_1e10_W_per_m_K2_s": {"300 K": 19, "600 K": 41, "900 K": 56}, "doping_at_that_power_factor_per_cm3": {"300 K": 3e+20, "600 K": 4e+20, "900 K": 5e+20}, "seebeck_coefficient_at_that_power_factor_microvolt_per_K": {"300 K": -126, "600 K": -163, "900 K": -173}, "gap_of_these_bands_eV": 0.56}, "ground_state": {"method": "r²SCAN+rVV10", "program": "dft", "energy_above_hull_meV_per_atom": 15, "magnetic_order": "none"}, "notes_on_the_results": {"notes": ["The bands are r²SCAN's, corrected by a fit to HSE06's own levels at 36 k-points. Near the edges the fit misses a point that is left out of it by about 4 meV, on average.", "The bands have a gap of 0.56 eV, against a gap of 0.21 eV in r²SCAN with spin–orbit coupling. HSE06 was made self-consistent on a thin k-mesh, which can widen a narrow gap by about 0.05 eV.", "Within 0.3 eV of their bottom, the conduction bands have minima at the zone-boundary point k = (0.5, 0.5, −0.5) (one valley, shared by 2 bands) and at a point near k = (0.08, 0, 0.22) (2 valleys, 0.06 eV higher). Here k is in the reciprocal axes of the conventional cell. Valleys with a barrier of under 15 meV between them count as one. Where two bands cross, the interpolation can make the crossing look like a valley.", "The sums count the calculated bands' states within 1.2 eV of the band edges, with BoltzTraP2's limit on the Fermi function's argument (fd._FD_XMAX) set to 60. For the second set, our script finds the mean squared velocity at each energy in bins of 0.005 meV, on up to eight randomly shifted k-meshes.", "BoltzTraP2 interpolated the bands from 1,409 k-points that symmetry leaves distinct, and misses further points near the edges by about 1 meV. The crystal's lattice planes lie up to 10.1 Å apart, so each k-point near a band edge was put on a line of 16 across the zone, at right angles to those planes. As a check, the sums were repeated with lines of half as many, and with a Fourier series that is smoother from one line to the next, each time with other random shifts. That changes the given tables of Seebeck coefficients and conductivities by 4% or less, with a coefficient's size taken as at least 86 μV/K and at most 500. Any that it changes by over 5%, or doesn't give, is null, as is an axis's coefficient wherever its conductivity is. So is any mass or power factor that rests on one, or itself changes by over 10%, or whose best doping isn't settled.", "The undoped crystal's own electrons and holes change the coefficient by 10 μV/K or more up to 10¹⁸ per cm³ at 600 K and up to 10¹⁹ at 900 K, and the second set's often at heavier doping and lower temperature too. Those values, of which some even have their sign reversed, hang on the gap, and on giving electrons and holes the same relaxation time.", "The values without an axis are for grains of all orientations side by side. In so low a symmetry the axes are the conductivity's principal ones, which are found anew at each doping and temperature. It can conduct under 5% as well along the third as it does at best, so the coefficient there is of little use, and a few carriers of the other sign can set it.", "The remaining notes are on the crystal's structure and ground state.", "The crystal lies 15 meV per atom above another structure of this formula, a measured one (COD 9008008) in space group Fddd.", "In r²SCAN+rVV10, a gap as narrow as this crystal's is often half the real one, or less."]}, "run_times": {"this_property": ["r²SCAN single point, 2 runs (10 atoms): 8 s (36 k-points) and 15 s (120 k-points) on 4 vCPUs (AMD EPYC).", "r²SCAN single point with band energies (10 atoms, 80 k-points, bands at 151 k-points): 14 s on 16 vCPUs (AMD EPYC).", "r²SCAN single point with band energies (10 atoms, 80 k-points, bands at 27 k-points): 15 s on 4 vCPUs (AMD EPYC).", "r²SCAN+SOC single point with band energies, 7 runs (10 atoms, 60 k-points): from 23 s (bands at 6 k-points) to 1.9 min (bands at 85 k-points) on 16 vCPUs (Intel Xeon), summing to 7.6 min.", "Gaussian-process model of a hybrid's correction to the bands, 3 runs: 1 to 2 s each on 4 vCPUs (Intel Xeon), summing to 5 s.", "HSE06+SOC single point with band energies, 2 runs (10 atoms, 12 k-points, light settings): 82 s (bands at 12 k-points) and 3.4 min (bands at 18 k-points) on 16 vCPUs.", "r²SCAN+SOC single point with band energies, 10 runs (10 atoms, 60 k-points): from 53 s (bands at 101 k-points) to 1.9 min (bands at 100 k-points) on 16 vCPUs (Intel Xeon), summing to 13 min.", "BoltzTraP2, band interpolation and Boltzmann transport, 3 runs (10 atoms, 9 bands): from 10 s (710 irreducible k-points) to 24 s (1,409 irreducible k-points) on 4 vCPUs (AMD EPYC), summing to 58 s.", "BoltzTraP2, band interpolation and search for valleys (10 atoms, 9 bands, 412 irreducible k-points): 3 s on 4 vCPUs (AMD EPYC).", "Together these used 7.0 vCPU-hours."]}}